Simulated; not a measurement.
{"formula": "Li2Pd3B", "space_group": "P4_332", "property": "relaxed structure and ground state", "method": {"name": "PBE0", "program": "dft", "in_general": "The crystal is relaxed with density functional theory in a plane-wave PAW code, using PBE0, a hybrid functional with a quarter of exact exchange, with spin. DFT starts from a learned potential's guess (PET-MAD or PET-OMat) where that lies near the starting structure, and from the starting structure too where the guess goes far. A few collinear magnetic orders are tried wherever a moment survives, and the relaxation keeps the starting symmetry unless such an order lowers it. All this is at 0 K, for perfectly ordered crystals, without zero-point energy, spin–orbit coupling, a Hubbard U or long-range dispersion forces. Here r²SCAN relaxes each crystal first and searches its magnetic orders. PBE0 then relaxes it again on a coarser k-mesh, and its energy is corrected to the usual mesh by the change that r²SCAN shows between the two. In HSE06, where we tested it, that leaves an error of about 2 meV per atom in an insulator, and up to 20 in a metal. Where both functionals give a crystal no moments and a gap of over 0.15 eV, and r²SCAN shows that the coarser mesh displaces its structure, that is corrected in the same way."}, "notes": ["PBE0 began from r²SCAN's result, and ran on a coarser k-mesh. Its energy is corrected to the usual mesh by the change that r²SCAN shows between the two, which in a metal leaves it uncertain by 5 to 20 meV per atom."], "structure": {"cell": {"a": 6.774}, "sites": [["Li", "8c", 0.4448, 0.4448, 0.4448], ["Pd", "12d", 0.125, 0.6958, 0.5542], ["B", "4a", 0.125, 0.125, 0.125]], "relaxed_in": "PBE0", "starting_structure": "a measured one from the Crystallography Open Database", "before_relaxation": {"space_group": "P4_332", "cell": {"a": 6.753}, "sites": [["Li", "8c", 0.4428, 0.4428, 0.4428], ["Pd", "12d", 0.125, 0.6958, 0.5542], ["B", "4a", 0.125, 0.125, 0.125]]}}, "values": {"volume_Å3_per_atom": 12.95, "density_g_per_cm3": 7.35, "formation_energy_eV_per_atom": -0.533, "band_gap_eV": 0.0, "magnetic_order": "none"}, "measured": ["Measured at an unlisted temperature: a = 6.753 Å (Eibenstein and Jung, Journal of Solid State Chemistry, 1997; COD 1511224). The relaxed volume is 0.9% larger. In the measured cell, the relaxed fractional coordinates put every atom within 0.03 Å of its measured place."], "notes_on_the_results": {"notes": ["Relaxed Li₂Pd₃B: space group P4_332, 24 atoms in the primitive cell, 12.95 Å³ per atom, 7.35 g/cm³", "Neighbours: Li has 3 Li at 2.57 Å and 9 Pd (3 at 2.72 and 6 at 2.85 Å). Pd has 2 B at 2.14 Å (152° apart), 6 Li (2 at 2.72 and 4 at 2.85 Å) and 6 Pd (4 at 2.80 and 2 at 2.97 Å). B has 6 Pd at 2.14 Å.", "Formation energy: −0.533 eV per atom, from bcc Li (space group Im-3m), fcc Pd (space group Fm-3m, ferromagnetic in the lowest state that our search found in PBE0, unlike the real metal) and α-rhombohedral B (space group R-3m).", "Magnetism: no moments. No lower state with moments came from a search in r²SCAN, or from a start with high spins in PBE0.", "r²SCAN had relaxed the crystal to 12.94 Å³ per atom.", "Band gap (PBE0): none, so it is a metal."]}, "run_times": {"this_calculation": ["r²SCAN single point, 7 runs (24 atoms): from 11 s (128 k-points, light settings) to 22 s (108 k-points, spin-polarised, light settings) on 4 vCPUs (AMD EPYC), summing to 1.8 min.", "r²SCAN single point, 6 runs: from 9 s (24 atoms, 500 k-points) to 45 s (48 atoms, 54 k-points, spin-polarised, light settings) on 16 vCPUs (AMD EPYC), summing to 2.3 min.", "r²SCAN relaxation (24 atoms, 128 k-points, 4 steps): 7 s on 16 vCPUs (AMD EPYC).", "PBE0 single point (24 atoms, 54 k-points): 4.5 min on 16 vCPUs (AMD EPYC).", "PBE0 single point, 2 runs (24 atoms, 54 k-points, spin-polarised): 2.2 to 2.5 min each on 32 vCPUs (AMD EPYC).", "PBE0 relaxation (24 atoms, 54 k-points, 5 steps): 4.5 min on 16 vCPUs (AMD EPYC).", "Together these used 5.6 vCPU-hours."]}}